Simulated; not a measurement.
{"series": "Responses to fields and strains: Fluorite oxides with 4 Gd on cation sites and 2 anion vacancies, in a cell of 32 formula units, as a (001) film at +2% strain", "what_changes": "the host", "about": "These values are gathered from the members' own records, and the series may have further members that aren't given here. A pair of members is compared in the methods that have both. The methods disagree on it if two put it in opposite orders, each by more than any stated margin, and it's otherwise too close to tell if one is within that margin. Signs are counted likewise. A percentage is null where the mean size is within the margin. Agreement between methods doesn't show that they're right.", "quantities": [{"quantity": "the polar phase's static permittivity normal to the film", "methods_and_checks": ["DFT, for one domain at 0 K, from structures that the learned potential PET-MAD proposed. Each functional has its own relaxations. Against measurements, the static permittivity of stress-free cells in r²SCAN+rVV10 had errors of −31 to +145% (8 values) in HfO2 and its alloys and −11 to +27% (6 values) in ZrO2 and its alloys."], "members": [{"member": "Hf0.5Zr0.5O2", "r²SCAN+rVV10": 28.3, "PBEsol": 29.6, "LDA": 28.2}, {"member": "HfO2", "r²SCAN+rVV10": 27.0, "PBEsol": 29.0, "LDA": 24.5}, {"member": "ZrO2", "note": "Its own record lists a doubt. Of two searches for the stress-free polar phase, before any neutral vacancy was added, the less distorted cell was kept, which lay 16% of the way to another phase or variant. The other, at 45%, was 22 meV per formula unit lower in r²SCAN+rVV10.", "r²SCAN+rVV10": 31.4, "r²SCAN": 32.9, "PBEsol": 31.8, "LDA": 30.3}], "agreement": {"margin": 0.3, "all methods": {"on_each_member's_sign": {"agree": 3, "disagree": 0}, "on_each_pair's_order": {"agree": 3, "disagree": 0}}, "PBEsol against r²SCAN+rVV10": {"on_each_member's_sign": {"agree": 3, "disagree": 0}, "on_each_pair's_order": {"agree": 3, "disagree": 0}, "mean_difference": 1.23, "mean_absolute_difference_as_percent_of_the_mean_size": 4.3, "mean_absolute_difference_in_changes_between_members_as_percent_of_their_mean_size": 36.4}, "LDA against r²SCAN+rVV10": {"on_each_member's_sign": {"agree": 3, "disagree": 0}, "on_each_pair's_order": {"agree": 3, "disagree": 0}, "mean_difference": -1.23, "mean_absolute_difference_as_percent_of_the_mean_size": 4.3, "mean_absolute_difference_in_changes_between_members_as_percent_of_their_mean_size": 54.5}}}, {"quantity": "the polar phase's e33, in C/m²", "methods_and_checks": ["DFT, for one domain at 0 K, from structures that the learned potential PET-MAD proposed. Each functional has its own relaxations. Signs are for an axis along the polarisation, as counted from the fluorite structure. This quantity wasn't checked against measurements in HfO2 or ZrO2."], "members": [{"member": "Hf0.5Zr0.5O2", "PBEsol": -1.67, "LDA": -1.52}, {"member": "HfO2", "PBEsol": -2.31, "LDA": -1.62}, {"member": "ZrO2", "note": "Its own record lists a doubt. Of two searches for the stress-free polar phase, before any neutral vacancy was added, the less distorted cell was kept, which lay 16% of the way to another phase or variant. The other, at 45%, was 22 meV per formula unit lower in r²SCAN+rVV10.", "r²SCAN": -1.76, "PBEsol": -1.75, "LDA": -1.86}]}, {"quantity": "the polar phase's d33 with its plane clamped, in pm/V", "methods_and_checks": ["DFT, for one domain at 0 K, from structures that the learned potential PET-MAD proposed. Each functional has its own relaxations. Signs are for an axis along the polarisation, as counted from the fluorite structure. This quantity wasn't checked against measurements in HfO2 or ZrO2."], "members": [{"member": "Hf0.5Zr0.5O2", "PBEsol": -5.27, "LDA": -4.29}, {"member": "HfO2", "note": "Its own record lists a doubt. The polar phase's softest strain has a modulus of 34 GPa in r²SCAN+rVV10, 27 GPa in PBEsol and 58 GPa in LDA, so the constants d that involve it are uncertain.", "PBEsol": -11.13, "LDA": -4.61}, {"member": "ZrO2", "note": "Its own record lists a doubt. Of two searches for the stress-free polar phase, before any neutral vacancy was added, the less distorted cell was kept, which lay 16% of the way to another phase or variant. The other, at 45%, was 22 meV per formula unit lower in r²SCAN+rVV10.", "r²SCAN": -5.45, "PBEsol": -5.49, "LDA": -5.56}]}, {"quantity": "the tetragonal phase's static permittivity normal to the film, with its fourfold axis in the film's plane", "methods_and_checks": ["DFT, for one domain at 0 K, from structures that the learned potential PET-MAD proposed. Each functional has its own relaxations. Against measurements, the static permittivity of stress-free cells in r²SCAN+rVV10 had errors of −31 to +145% (8 values) in HfO2 and its alloys and −11 to +27% (6 values) in ZrO2 and its alloys."], "members": [{"member": "Hf0.5Zr0.5O2", "note": "In every method the tetragonal cell has distorted with the cell's own period, and only 19 to 33% of the Hf and Zr that could have eight bonds keep them. That can halve its permittivity.", "r²SCAN+rVV10": 30.5, "r²SCAN": 32.8, "PBEsol": 32.4, "LDA": 29.5}, {"member": "HfO2", "note": "In every method the tetragonal cell has distorted with the cell's own period, and only 0 to 5% of the Hf and Zr that could have eight bonds keep them. That can halve its permittivity.", "r²SCAN+rVV10": 26.1, "r²SCAN": 26.0, "PBEsol": 25.6, "LDA": 24.7}, {"member": "ZrO2", "note": "In every method the tetragonal cell has distorted with the cell's own period, and only 0 to 19% of the Hf and Zr that could have eight bonds keep them. That can halve its permittivity.", "r²SCAN+rVV10": 29.5, "r²SCAN": 22.5, "PBEsol": 22.4, "LDA": 29.1}], "agreement": {"margin": 0.3, "all methods": {"on_each_member's_sign": {"agree": 3, "disagree": 0}, "on_each_pair's_order": {"agree": 2, "disagree": 1}}, "r²SCAN against r²SCAN+rVV10": {"on_each_member's_sign": {"agree": 3, "disagree": 0}, "on_each_pair's_order": {"agree": 2, "disagree": 1}, "mean_difference": -1.6, "mean_absolute_difference_as_percent_of_the_mean_size": 10.9, "mean_absolute_difference_in_changes_between_members_as_percent_of_their_mean_size": 211.4}, "PBEsol against r²SCAN+rVV10": {"on_each_member's_sign": {"agree": 3, "disagree": 0}, "on_each_pair's_order": {"agree": 2, "disagree": 1}, "mean_difference": -1.9, "mean_absolute_difference_as_percent_of_the_mean_size": 11.0, "mean_absolute_difference_in_changes_between_members_as_percent_of_their_mean_size": 204.5}, "LDA against r²SCAN+rVV10": {"on_each_member's_sign": {"agree": 3, "disagree": 0}, "on_each_pair's_order": {"agree": 3, "disagree": 0}, "mean_difference": -0.933, "mean_absolute_difference_as_percent_of_the_mean_size": 3.3, "mean_absolute_difference_in_changes_between_members_as_percent_of_their_mean_size": 22.7}}}, {"quantity": "the monoclinic phase's static permittivity normal to the film, with its long axis (when stress-free) in the film's plane and its twofold axis in the film's plane", "methods_and_checks": ["DFT, for one domain at 0 K, from structures that the learned potential PET-MAD proposed. Each functional has its own relaxations. Against measurements, the static permittivity of stress-free cells in r²SCAN+rVV10 had errors of −31 to +145% (8 values) in HfO2 and its alloys and −11 to +27% (6 values) in ZrO2 and its alloys."], "members": [{"member": "Hf0.5Zr0.5O2", "r²SCAN+rVV10": 20.5, "r²SCAN": 21.1, "PBEsol": 21.6, "LDA": 20.4}, {"member": "HfO2", "r²SCAN+rVV10": 19.4, "r²SCAN": 19.9, "PBEsol": 20.5, "LDA": 19.5}, {"member": "ZrO2", "r²SCAN+rVV10": 21.9, "r²SCAN": 22.4, "PBEsol": 22.9, "LDA": 21.4}], "agreement": {"margin": 0.2, "all methods": {"on_each_member's_sign": {"agree": 3, "disagree": 0}, "on_each_pair's_order": {"agree": 3, "disagree": 0}}, "r²SCAN against r²SCAN+rVV10": {"on_each_member's_sign": {"agree": 3, "disagree": 0}, "on_each_pair's_order": {"agree": 3, "disagree": 0}, "mean_difference": 0.533, "mean_absolute_difference_as_percent_of_the_mean_size": 2.6, "mean_absolute_difference_in_changes_between_members_as_percent_of_their_mean_size": 4.0}, "PBEsol against r²SCAN+rVV10": {"on_each_member's_sign": {"agree": 3, "disagree": 0}, "on_each_pair's_order": {"agree": 3, "disagree": 0}, "mean_difference": 1.07, "mean_absolute_difference_as_percent_of_the_mean_size": 5.2, "mean_absolute_difference_in_changes_between_members_as_percent_of_their_mean_size": 4.0}, "LDA against r²SCAN+rVV10": {"on_each_member's_sign": {"agree": 3, "disagree": 0}, "on_each_pair's_order": {"agree": 3, "disagree": 0}, "mean_difference": -0.167, "mean_absolute_difference_as_percent_of_the_mean_size": 1.1, "mean_absolute_difference_in_changes_between_members_as_percent_of_their_mean_size": 24.0}}}]}